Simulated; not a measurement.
{"formula": "Np2AmO6", "space_group": "P-3m1", "property": "electric field gradients and quadrupole couplings", "method": {"name": "r²SCAN+U (U = 1 eV on Np)", "program": "dft", "known_error": "In our tests on 74 crystals, none a known magnet or with a U, 83 quadrupole couplings lay typically 10% from the measured ones, but small ones can be far off, and in four salts with nearly degenerate d orbitals Fe's Mössbauer splittings were mostly 1.6 to 3 times too large."}, "notes": ["The gradients are for atoms at rest. Vzz is the tensor's principal value of largest size. A coupling is the size of eQVzz/h, for the isotope's tabulated quadrupole moment Q (Stone, IAEA, INDC(NDS)-0833, 2021). A site's number counts its element's sites in the structure's order.", "Spin–orbit coupling is left out, which can move the gradients at and beside Np and Am. In our tests it moved some heavy elements' by next to nothing, and Bi's in Bi₂Se₃ by over half.", "The gradients are those of the magnetic state, whose order, uneven filling of the orbitals or slight distortion can give a site a gradient or an asymmetry that the structure's symmetry forbids. Where it makes a site's atoms differ, the largest is given. An NQR line leaves out the hyperfine field of that order, which would split it.", "The remaining notes are on the crystal's structure and ground state.", "Nearly all the compounds of Am from which the hull is built are copies of like elements' compounds, so a missing competing phase is likelier than usual.", "A partly filled 5f shell has several states in r²SCAN, and a calculation can end in one that is up to 0.1 eV per atom above the lowest, with another gap and another ranking of the magnetic orders. In our tests against measurement, r²SCAN bound trivalent americium too weakly, by about 0.8 eV for each Am atom, and tetravalent by 0.4. So it can make americium divalent where it really isn't.", "The ground state's moments on neptunium and americium are the spins alone, without the orbital moments that spin–orbit coupling brings. The real moments on neptunium and americium, and their order, may be quite different, or they may vanish.", "r²SCAN+U can choose the wrong magnetic order, or give one to a crystal that really has none."], "caution": "The crystal's structure or ground state is in some doubt; see the notes after the results.", "structure": {"cell": {"a": 3.8, "c": 9.54}, "sites": [["Np", "2d", "1/3", "2/3", 0.3319], ["Am", "1a", 0, 0, 0], ["O", "2c", 0, 0, 0.2524], ["O", "2d", "1/3", "2/3", 0.0851], ["O", "2d", "1/3", "2/3", 0.5832]], "relaxed_in": "r²SCAN+U (U = 1 eV on Np)", "starting_structure": "a guess, made by putting other elements into another crystal's structure, with its cell estimated from like compounds, by learned potentials and a fit to DFT's volumes"}, "values": {"sites": {"Np": {"Vzz_1e21_V_per_m2": null}, "Am": {"Vzz_1e21_V_per_m2": null}, "O1": {"Vzz_1e21_V_per_m2": -0.26, "asymmetry": 0.0, "Vzz_axis": "along c (towards a neighbouring Am)", "isotope": "17O", "quadrupole_coupling_size_MHz": 0.162, "highest_NQR_line_MHz": 0.049}, "O2": {"Vzz_1e21_V_per_m2": -1.63, "asymmetry": 0.0, "Vzz_axis": "along c (towards a neighbouring Np)", "isotope": "17O", "quadrupole_coupling_size_MHz": 1.01, "highest_NQR_line_MHz": 0.303}, "O3": {"Vzz_1e21_V_per_m2": 0.25, "asymmetry": 0.0, "Vzz_axis": "along c (towards a neighbouring Np)", "isotope": "17O", "quadrupole_coupling_size_MHz": 0.158, "highest_NQR_line_MHz": 0.047}}}, "ground_state": {"method": "r²SCAN+U", "program": "dft", "energy_above_hull_meV_per_atom": 6, "magnetic_order": "ferromagnetic", "kind_of_order_is_decided_in_this_method": false}, "notes_on_the_results": {"notes": ["In 10²¹ V/m², Vzz comes out as +9.91 (asymmetry 0.00) at Np and +4.43 (asymmetry 0.00) at Am. That isn't given as a value, since the f shell may be partly filled, and this calculation can't be relied on for which of its orbitals are filled.", "By Löwdin's projections, O1's p orbital along the axis of Vzz holds 1.63 electrons, and the two across it 1.60 each on average; O2's p orbital along the axis of Vzz holds 1.62 electrons, and the two across it 1.59 each on average; O3's p orbital along the axis of Vzz holds 1.61 electrons, and the two across it 1.61 each on average. These counts move charge from anions to cations, so they compare only between sites with like neighbours, and to about 0.03 electron. In our tests an imbalance of under 0.2 electron followed the gradient poorly.", "The remaining notes are on the crystal's structure and ground state.", "The magnetic order is undecided, since the lowest states are too close to rank with confidence.", "The electrons with a U may settle in several states, and this is the lowest that a search found in this cell.", "r²SCAN puts the filled 5f levels of americium too high and the empty ones too low, which can close a gap, and then makes its magnetic order unreliable. Such salts are usually insulators, so the real crystal may well have a gap."]}, "run_times": {"this_property": ["r²SCAN+U single point with electric field gradients, 2 runs (9 atoms, spin-polarised): 51 s (2,023 k-points) and 89 s (3,888 k-points) on 16 vCPUs (AMD EPYC).", "r²SCAN+U single point (9 atoms, 900 k-points, spin-polarised): 71 s on 16 vCPUs (Intel Xeon).", "Together these used 56 vCPU-minutes."]}}